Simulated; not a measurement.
{"formula": "GaTaO4", "space_group": "C2/m", "property": "orbital make-up of the electronic states", "method": {"name": "r²SCAN, with Löwdin's projections of the states", "program": "our DFT code", "known_error": "In our tests on 61 crystals, our DFT code and VASP agreed within 0.05 eV on a centre and 1 point on a share nine times in ten, but another choice of orbitals often changes a share by 10 to 60% of itself, and typically moves a centre by 0.1 eV, or by 0.3 for an early metal's d and 0.7 for a metal's p."}, "notes": ["Our DFT code projects the states on free atoms' orbitals, made orthogonal by Löwdin's method, and our own script averages over energy, so counts and shares are approximate.", "A shell's centre is the mean energy of the middle 80% of its filled states, over all its element's atoms, and its marks are the means around their 10% and 90% points. Its count includes its share of the bonds, so a formally empty shell has one too.", "What a shell has below the lowest energy that is counted, as in the 2s bands of N, O and F, is left out, so its count can be short.", "Energies are from the valence-band top, and states are counted down to −12 eV, or −17 for Ga 4s. A shell may have gaps between its marks, so its centre is a mean and needn't be a level. Weight in a distant band can pull a mark far out, and the centre too.", "The shares of the highest filled and the lowest empty state are means over any states that are degenerate with them. Those within 0.3 eV can differ, since a flatter band nearby can outweigh that state.", "The rest of the states lies in shells that aren't named, such as most elements' outer s, or in no orbital, as between the atoms. Most metals' empty p shells aren't projected on, so their neighbours' counts and shares take in part of that weight.", "These states are calculated without spin–orbit coupling, which would split Ta 5d.", "The remaining notes are on the crystal's structure and ground state.", "In a wide-gap oxide of Ti, V, Nb, Ta, Mo or W, the gap in r²SCAN is typically 0 to 15% below the measured edge of absorption, by our tests."], "caution": "The crystal's structure or ground state is in some doubt; see the notes after the results.", "values": {"filled_shells": {"Ga 4s": {"electrons_per_atom": 0.5, "centre_eV": -5.62, "lower_mark_eV": -6.6, "upper_mark_eV": -2.8}, "Ga 4p": {"electrons_per_atom": 0.7, "centre_eV": -3.53, "lower_mark_eV": -5.2, "upper_mark_eV": -1.5}, "Ta 5d": {"electrons_per_atom": 2.3, "centre_eV": -3.62, "lower_mark_eV": -5.6, "upper_mark_eV": -1.5}, "O 2p": {"electrons_per_atom": 4.9, "centre_eV": -2.36, "lower_mark_eV": -5.2, "upper_mark_eV": -0.4}}, "shares_within_0.3_eV_of_the_valence_band_top_percent": {"O 2p": 95, "Ta 5d": 3, "Ga 4p": 1, "the rest": 2}, "shares_within_0.3_eV_of_the_conduction_band_bottom_percent": {"Ta 5d": 80, "O 2p": 13, "Ga 4p": 3, "Ga 4s": 2, "the rest": 2}, "shares_of_the_highest_filled_state_percent": {"O 2p": 97, "Ta 5d": 1, "Ga 4p": 1, "the rest": 1}, "shares_of_the_lowest_empty_state_percent": {"Ta 5d": 84, "O 2p": 10, "Ga 4p": 5, "the rest": 1}}, "structure": {"cell": {"a": 12.487, "b": 3.753, "c": 6.683, "beta": 106.94}, "sites": [["Ga", "4i", 0.0938, 0, 0.1951], ["Ta", "4i", 0.1911, 0, 0.769], ["O", "4i", 0.0647, 0, 0.8818], ["O", "4i", 0.1259, 0, 0.4925], ["O", "4i", 0.2722, 0, 0.1543], ["O", "4i", 0.3556, 0, 0.7932]], "relaxed_in": "r²SCAN", "starting_structure": "a calculated one from the Alexandria database"}, "ground_state": {"method": "r²SCAN", "program": "our DFT code", "energy_above_hull_meV_per_atom": 58, "magnetic_order": "none"}, "notes_on_the_results": {"notes": ["The remaining notes are on the crystal's structure and ground state.", "The crystal lies 58 meV per atom above another structure of this formula, one built by analogy with a form of InTaO₄, in space group P2/c."]}, "run_times": {"this_property": ["Our DFT code, r²SCAN single point with density of states (12 atoms, 196 k-points, 2,304-point k-mesh for the density of states): 29 s on 16 vCPUs (AMD EPYC)."]}}